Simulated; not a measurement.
{"fragment": "NH2", "formula": "H2N", "covered_by": "NH*, 10 in the cell, or 9.1 a nm²", "face": "Ir(211)", "about": "Part of a network of reactions for the thermal atomic layer deposition of Ir on itself. The slab was cut from the crystal at rev-vdW-DF2's lattice (a = 3.859 Å), and is 8.5 Å thick, with its lowest 50% of atoms held. It has (111) terraces three atoms wide, between (100) steps. In rev-vdW-DF2's tests of this slab with Cl, CO and an adatom, a finer k-mesh than the energies' moved an energy of adsorption by up to 0.008 eV (0.4%), a wider cell (where the site was the same) by 0.009 eV (0.5%), and more held layers by 0.02 eV (1.2%), where the percentages are of those energies' mean size.", "method": "Plane-wave PAW DFT in our DFT code. rev-vdW-DF2 made the structures and vibrations, from starts that learned potentials proposed, and r²SCAN+rVV10, optB88-vdW and RPBE are single points on those structures. optB88-vdW is close kin to rev-vdW-DF2, so their agreement shows little. RPBE has no dispersion, so it binds large fragments too weakly, to the slab and to each other. A star marks what is adsorbed. Energies are electronic, with no zero-point energy unless they say so. PET-MAD ran with D3 dispersion. The slab is Ir72, with its lowest 36 atoms held, in a cell of 1.09 nm² by 25 Å, with a dipole correction. Its k-mesh is 2×2 shifted for structures and 3×3 shifted for energies, which are extrapolated from a Gaussian smearing of 0.2 eV. Each energy had a search for lower electronic states. rev-vdW-DF2's also tested for a magnet, and the other methods have spin only where it found one. In a bond or a structure the slab's atoms are marked (s) and the layer's (l), and z is from the slab's highest atom under the layer alone. Atoms count as bonded within 1.22 times the sum of their covalent radii plus 0.1 Å, and hollows of different stacking aren't told apart. Wavenumbers are with the slab held still, so by the reduced mass the stretch of a bond to one of its atoms is too low, by up to about half where that atom is much the lighter. The layer is held still too, so the stretch of a heavy atom's bond to one of its light atoms can be several times too low. The layer's copies are spectators, and whatever the equation names is added to them. Every structure has that same count, which stay whole on the slab but are arranged anew, and its energy is taken against the layer alone, as its own search arranged it, which needn't be the lowest way. What is added can squeeze the spectators into the rest of a small cell, which can cost more than on a wide face at this coverage. Only a metal atom that is added, bare or in a complex, may bond to spectators, and not if one of its ligands is their like. Any other bond to one counts as another species, and so as another step. Whether such a layer would form, or last at a process's temperature, isn't tested here.", "the_layer_alone_in_rev-vdW-DF2": {"copies_by_their_bonds": {"N to 3 Ir": 5, "N to 2 Ir": 5}}, "known_errors": ["Against 9 binding energies of H, O and small molecules on Ru, Rh and Ir, derived from measurements, the mean absolute error was 0.33 eV (29% of the mean size) in rev-vdW-DF2, 0.49 (43%) in r²SCAN+rVV10, 0.33 (29%) in optB88-vdW and 0.29 (25%) in RPBE. In rev-vdW-DF2, all of them were too strong. RPBE's error is mostly that of NH₃ and two alkanes, which it binds too weakly or not at all. In rev-vdW-DF2, 7 differences between them of over 0.2 eV (0.61 on average) were 25% off, and 100% had the right sign. So rev-vdW-DF2 missed our pass mark (0.2 eV and 25%, with differences under 50% off and 85% right in sign). Trends between faces are barely tested. No measured case had a halogen, a precursor or a large ligand, or was on Mo or a compound.", "That check is of clean faces. Among spectators only two values were checked, water's binding among O on Ru and CO's barrier to burning among O on Rh (with 0.44 of a layer, against the measured 0.5), and the mean absolute error was 0.18 eV (20% of the mean size) in rev-vdW-DF2, 0.33 (37%) in r²SCAN+rVV10, 0.18 (21%) in optB88-vdW and 0.27 (30%) in RPBE. These are too few for a pass.", "A lower arrangement may exist. A fragment that is no step's reactant has seldom had such a start.", "Of 161 random states and tops on covered faces, a search twice as long from another seed found one lower by over 0.1 eV for 29 (18%), by 1.12 eV at most, and only a higher one for 25. It found one for 1 of the 2 that had none.", "In 14 random cases with no spin in the narrower cells, VASP's r²SCAN+rVV10 gave the saddles' heights over their two ends within 0.008 eV of this program's on average (1.0% of their mean size), and 0.04 eV at worst."], "search": "The learned potential PET-MAD relaxed 56 starts, and then 32 changes to the lowest. Some were set aside, as a spectator broke up (6 starts). Another learned potential relaxed the lowest again. DFT relaxed 4 of the proposed structures.", "reaction": "NH3(g) → NH2* + 0.5 H2(g)", "its_energy_eV": {"covered": {"rev-vdW-DF2": -0.16, "r²SCAN+rVV10": -0.29, "optB88-vdW": -0.15, "RPBE": 0.5, "range": "0.79 eV, 287% of their mean size (0.14 eV without RPBE)", "signs": "differ, but only by RPBE's"}, "clean": {"rev-vdW-DF2": -1.3, "r²SCAN+rVV10": -1.43, "optB88-vdW": -1.29, "RPBE": -0.83}}, "rise_from_the_clean_face_eV": {"rev-vdW-DF2": 1.14, "r²SCAN+rVV10": 1.14, "optB88-vdW": 1.14, "RPBE": 1.33, "range": "0.19 eV, 16% of their mean size (0.00 eV without RPBE)", "signs": "agree"}, "in_rev-vdW-DF2": {"bonded": "N to 2 Ir", "bonded_on_the_clean_face": "N to 2 Ir", "bonds_to_the_slab_Å": {"N1–Ir(s)": [2.08, 2.08]}, "own_bonds_Å": {"N1–H2": 1.02, "N1–H3": 1.02}, "bader_charge_e": -0.25, "bader_charges_e": {"N1": -0.97, "H2": 0.35, "H3": 0.37}, "work_function_eV": {"the_layer_alone": 3.67, "with_it": 3.42}, "wavenumbers_cm-1": "180 386 512 718 768 814 1492 3327 3422", "to_the_nearest_spectators_Å": ["N1–N(l) 2.89", "N1–N(l) 2.90", "H3–N(l) 3.00"], "structure_Å": "N1 0.00 0.00 1.52; H2 0.42 0.52 2.30; H3 -0.60 -0.75 1.88; Ir(s) 1.24 -0.55 -0.05; Ir(s) -0.84 1.07 -0.04; N(l) 2.78 -0.72 1.20; N(l) -1.42 2.51 1.17; N(l) -1.00 -3.10 0.07"}, "run_times": ["a search for a fragment's layers with the learned potential PET-MAD (120 atoms): 3,368 s on 16 vCPUs (AMD EPYC).", "anneals by molecular dynamics, and relaxations with a learned potential, and not DFT (92 atoms): 101 s on one shared H100.", "relaxations with a learned potential, and not DFT, 2 runs (92 to 95 atoms): 2 s each on one shared H100.", "rev-vdW-DF2 relaxation of a slab in our DFT code, 9 runs (92 to 95 atoms): 107 to 214 s each on 16 vCPUs (AMD EPYC, Intel Xeon).", "rev-vdW-DF2 single point on a slab in our DFT code, with a search for lower electronic states, 3 runs (92 to 95 atoms): 28 to 424 s each on 16 vCPUs (AMD EPYC).", "a search for a fragment's poses with the learned potential PET-MAD (75 atoms): 74 s on 16 vCPUs (AMD EPYC).", "a search for a fragment's poses among spectators with the learned potential PET-MAD (95 atoms): 183 s on 16 vCPUs (AMD EPYC).", "r²SCAN+rVV10 single point on a slab in our DFT code, with a search for lower electronic states, 2 runs (92 to 95 atoms): 190 to 278 s each on 16 vCPUs (AMD EPYC).", "optB88-vdW single point on a slab in our DFT code, with a search for lower electronic states, 2 runs (92 to 95 atoms): 68 to 80 s each on 16 vCPUs (AMD EPYC).", "RPBE single point on a slab in our DFT code, with a search for lower electronic states, 2 runs (92 to 95 atoms): 33 to 92 s each on 16 vCPUs (AMD EPYC, Intel Xeon).", "rev-vdW-DF2 force constants of an adsorbate by finite differences in our DFT code (95 atoms): 329 s on 16 vCPUs (AMD EPYC)."]}